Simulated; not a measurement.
{"formula": "VB", "space_group": "Cmcm", "property": "vacancy", "of": {"defect": "V vacancy", "charge": 0}, "method": {"name": "r²SCAN supercell, relaxed in a fixed cell", "program": "dft", "known_error": "In 25 pure metals the vacancy's energy was 0.3 eV from the measured one on average and up to 1.1 eV off; no alloy or metallic compound was checked, and of magnetic compounds only two oxides, whose O vacancies were 0.3 and 0.9 eV too high."}, "notes": ["It is in a supercell of 96 atoms that repeats every 10.0 Å.", "In the compound the chemical potential of V is at most its element's, and wherever it is lower, the vacancy costs less by as much."], "structure": {"cell": {"a": 3.031, "b": 8.004, "c": 2.957}, "sites": [["V", "4c", 0, 0.1476, 0.25], ["B", "4c", 0, 0.4373, 0.25]], "relaxed_in": "r²SCAN", "starting_structure": "a measured one from the Crystallography Open Database"}, "values": {"formation_energy_with_its_atom_put_in_its_element_eV": 4.91, "the_same_with_no_atom_moved_eV": 5.0, "element_as": "bcc V (space group Im-3m)", "change_of_net_moment_muB": 0.0}, "ground_state": {"method": "r²SCAN", "program": "dft", "energy_above_hull_meV_per_atom": 0, "magnetic_order": "none"}, "notes_on_the_results": {"notes": ["Relaxing moves the nearest atoms: 7 B by between 0.05 Å inwards and 0.05 Å outwards.", "A learned potential (PET-OMat) gave DFT its first guess, and found no other low minimum by pushing the atoms around this vacancy."]}, "run_times": {"this_property": ["The learned potential PET-OMat, relaxations of a supercell with a vacancy (95 atoms, 1 defect position): 48 s on 16 vCPUs (AMD EPYC).", "r²SCAN relaxation in a fixed cell, 2 runs (3×3×3 k-mesh): 6.3 min (95 atoms, 4 steps) and 8.9 min (96 atoms, 3 steps) on 16 vCPUs.", "r²SCAN single point, 5 runs: from 9 s (4 atoms, 4,608 k-points) to 9.3 min (95 atoms, 3×3×3 k-mesh, spin-polarised) on 16 vCPUs, summing to 24 min.", "r²SCAN single point (4 atoms, 648 k-points): 3 s on 4 vCPUs (AMD EPYC).", "Together these used 11 vCPU-hours.", "Its runs, timed or not, include those on the perfect crystal, but not any shared ones behind its element's energy."]}}